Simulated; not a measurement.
{"material": "amorphous SiO₂/largely crystalline HfO₂ with an oxide layer of 50% Ge and 50% Li, at 3.6×10¹⁴ cations/cm²", "family": "thinner and thicker dipole layers between amorphous silica and largely crystalline hafnia", "design": {"dopant": "Li", "codopant": "Ge", "share": 50, "cations": 4}, "added_cations_1e14_per_cm2": {"Ge": 1.81, "Li": 1.81}, "method": "Learned potentials made this structure. NEP89 quenched the two films, and PET-MAD relaxed them, and then, with every mass set to 25 u, melted the middle of the stack at 5000 K, held it at 3200 K for 4.5 ps, cooled it to 1400 K in 9 ps and then to 100 K, and relaxed it. r²SCAN at 500 eV (PAW, Γ point, dipole correction) then relaxed it for up to 12 steps, towards 0.12 eV/Å. Atoms tagged 0 stayed where the potentials put them, and those tagged 2 moved as one body. The undoped stacks' and crystalline oxides' values were calculated beforehand in the DFT code, with the same PAW files. A threshold shift is the vacuum step of a blank, which is the same stack with a layer of HfO₂, less this stack's. The blank's layer has as many cations as this one. What HSE06 adds to the blank is taken from a blank with eight. No cell was tested for whether bonds still join the silica to the hafnia.", "check_against_measurements": "At this dose the method failed its check. With La, Al and Y, mean shifts from the blank were 0.165 V off, where predicting no shift gives 0.166, though the three came out in the measured order. From the stack with no layer, which wasn't the check's zero, they were 0.05 V off. The measured values were interpolated or scaled from other doses, and the other elements and quantities are unchecked at this one. No measured shift was compared for Ge. No measured shift was compared for Li.", "limits": "There is no silicon channel, gate metal or fixed charge, and the layer was put at the interface by hand. The potentials have no explicit long-range electrostatics. PET-MAD's energies favour large dipoles more than r²SCAN's do, so it probably exaggerates differences between layers. The slab's free faces can set its gap. The melt's height is fixed by an assumed volume for each oxide, which the added thickness mostly repeats.", "note": "This is one small glass. Its step scatters from glass to glass by 0.6 to 1.2 V, depending on the layer, so only the mean of many is a prediction. A state's shares are as the DFT code divides it among the atoms, and another division would give other shares.", "zero_of_the_shifts": "The blank only adds HfO₂ to HfO₂, which should shift nothing, yet its vacuum step lies 0.21 ± 0.05 V from that of the stack with no layer, for an unknown cause. So the zero of these shifts is unsure by about that much, and those from the blank were mostly more negative than the measured ones.", "threshold_shift_of_all_cells_V": {"mean": -0.476, "standard_error": 0.076, "cells": 126, "mean_from_the_stack_with_no_layer": -0.257}, "r2SCAN": {"vacuum_step_hafnia_less_silica_eV": -0.903, "slab_gap_eV": 3.966, "highest_filled_state_shares": {"O": 0.93, "Si": 0.06, "Hf": 0.0, "Li": 0.01, "Ge": 0.0}, "lowest_empty_state_shares": {"O": 0.4, "Si": 0.0, "Hf": 0.6, "Li": 0.0, "Ge": 0.0}, "threshold_shift_V": -0.94, "largest_force_left_eV_per_angstrom": 0.085, "dopants": {"Ge": {"effective_coordination_number": 3.97, "oxygen_bond_angstrom": 1.767, "share_of_its_oxygens_on_Si": 0.12, "share_of_its_oxygens_on_Hf": 0.88}, "Li": {"effective_coordination_number": 4.0, "oxygen_bond_angstrom": 2.056, "share_of_its_oxygens_on_Si": 0.75, "share_of_its_oxygens_on_Hf": 0.25}}, "Si_O_Si_bridges": 45, "oxygens_on_one_Si": 6, "O_O_bonds": 0}, "structure_from_the_learned_potentials": {"cell_angstrom": [10.5, 10.5, 28.0], "elements": "O Si O Si O O O Si Si Si Si O O O O O O O Si O O O O O O O O Si Si O O O Si Si Si Si O O O O O Si O Si Si O O Si O O O Si Si Si O O Si O O O O O O O O O O Si Si O O Si O O O Hf Hf O O O O Hf Hf O O Hf O O O Hf Hf O Hf O O O O O O Hf Hf Hf O Hf Hf O O O O O O O O O Hf Hf Hf O O O O Hf Hf O O O Hf O O Hf O Hf Hf O Hf O O O O Hf O O O O Li Li Ge O O O O O Ge", "tags": "000111001000100001110011001000101100001100001110000111111100111110111110122111221122221221111121112222111211111111122221222222111121212122122222111111111", "positions_angstrom": [[5.39, 8.342, 6.063], [2.246, 3.444, 6.147], [2.34, 6.485, 8.131], [2.539, 8.686, 11.524], [9.139, 5.265, 10.902], [6.013, 9.694, 12.981], [1.194, 2.421, 5.43], [0.856, 8.887, 6.646], [7.852, 4.468, 10.324], [4.861, 2.137, 6.762], [2.404, 6.354, 6.502], [0.125, 1.775, 7.755], [9.402, 9.435, 10.888], [1.341, 10.381, 6.208], [5.27, 7.155, 8.379], [6.27, 3.005, 6.774], [5.158, 4.375, 8.622], [3.322, 3.713, 10.296], [1.903, 0.961, 11.236], [5.982, 7.085, 12.744], [3.773, 2.955, 5.855], [7.704, 4.504, 8.657], [7.307, 0.396, 15.014], [4.116, 5.695, 11.571], [3.962, 6.274, 6.133], [1.108, 8.76, 8.243], [2.662, 7.621, 10.288], [6.443, 4.4, 7.626], [5.823, 9.786, 6.677], [7.312, 9.922, 6.088], [7.297, 0.371, 10.326], [1.628, 7.661, 5.907], [5.607, 5.527, 12.369], [6.989, 1.776, 11.059], [0.986, 2.712, 8.735], [5.941, 8.342, 9.234], [6.418, 5.698, 6.634], [5.719, 9.681, 8.306], [2.584, 10.077, 10.717], [1.052, 8.496, 12.122], [4.353, 1.982, 8.313], [0.433, 1.247, 6.251], [5.031, 0.62, 6.203], [8.786, 10.09, 6.641], [10.375, 9.625, 12.191], [5.246, 8.484, 10.657], [3.678, 8.483, 12.635], [1.553, 7.498, 9.145], [9.752, 8.802, 6.378], [9.444, 0.815, 5.789], [1.853, 4.984, 5.812], [2.894, 4.589, 11.652], [0.136, 5.24, 10.307], [5.28, 8.454, 12.302], [0.515, 0.6, 12.023], [2.937, 1.606, 12.227], [6.329, 0.604, 13.75], [5.56, 2.374, 10.552], [0.121, 3.906, 9.382], [8.699, 10.322, 8.256], [7.544, 8.312, 9.468], [6.568, 5.105, 11.076], [5.529, 4.608, 13.626], [0.233, 6.687, 9.566], [1.552, 1.788, 9.903], [2.088, 3.343, 7.746], [1.424, 5.19, 11.276], [8.305, 9.754, 9.737], [4.57, 3.073, 9.499], [8.074, 2.9, 10.668], [7.04, 1.548, 12.638], [5.295, 6.881, 6.777], [6.051, 7.638, 18.905], [7.753, 0.554, 22.566], [7.424, 9.304, 20.753], [4.847, 5.91, 18.337], [7.082, 0.621, 16.94], [0.852, 7.553, 18.62], [10.193, 0.559, 22.516], [4.896, 9.31, 20.557], [0.808, 4.058, 18.999], [3.323, 2.282, 14.063], [1.062, 4.054, 21.042], [2.502, 4.053, 22.568], [4.943, 7.558, 22.515], [8.898, 5.804, 22.142], [1.177, 2.485, 17.116], [7.752, 4.054, 22.57], [2.175, 2.304, 20.754], [10.136, 2.444, 18.505], [7.345, 7.762, 17.192], [9.072, 5.056, 16.711], [7.532, 4.01, 17.4], [5.956, 0.59, 18.868], [2.503, 0.553, 22.568], [8.22, 9.739, 17.883], [5.002, 1.318, 14.28], [0.532, 0.511, 18.819], [7.425, 2.305, 20.755], [3.647, 5.803, 22.143], [3.648, 9.302, 22.142], [6.312, 4.055, 21.043], [3.528, 4.046, 18.317], [10.086, 5.65, 18.306], [9.99, 9.143, 18.465], [2.175, 9.304, 20.754], [3.872, 6.193, 16.543], [3.566, 7.511, 18.679], [9.736, 9.434, 13.663], [8.577, 2.044, 17.297], [6.037, 4.101, 18.934], [6.06, 2.456, 16.934], [5.878, 9.272, 16.88], [1.303, 5.432, 17.01], [4.78, 2.363, 18.476], [1.061, 0.554, 21.042], [8.898, 2.304, 22.144], [10.193, 4.059, 22.512], [10.147, 2.311, 20.558], [8.781, 4.046, 18.958], [7.753, 7.554, 22.567], [1.062, 7.554, 21.04], [8.898, 9.304, 22.142], [2.502, 7.552, 22.566], [10.146, 9.313, 20.556], [10.146, 5.813, 20.557], [4.536, 9.324, 18.379], [2.951, 9.246, 16.97], [8.853, 7.346, 18.481], [2.288, 7.3, 16.955], [2.175, 5.802, 20.753], [1.866, 0.469, 16.817], [6.312, 7.554, 21.042], [1.083, 7.665, 15.339], [6.312, 0.553, 21.041], [6.512, 5.856, 17.076], [7.425, 5.803, 20.756], [10.194, 7.559, 22.513], [2.805, 4.019, 13.111], [3.648, 2.303, 22.144], [4.897, 2.31, 20.559], [4.942, 4.058, 22.515], [4.943, 0.556, 22.514], [4.896, 5.813, 20.558], [4.354, 5.04, 15.005], [4.111, 6.039, 9.604], [2.24, 3.945, 17.068], [3.246, 3.546, 15.712], [8.654, 7.965, 15.71], [3.469, 0.884, 18.109], [0.14, 9.776, 16.558], [2.168, 0.975, 15.013], [10.161, 8.633, 15.171]]}, "structure_after_r2SCAN": {"cell_angstrom": [10.5, 10.5, 28.0], "elements": "O Si O Si O O O Si Si Si Si O O O O O O O Si O O O O O O O O Si Si O O O Si Si Si Si O O O O O Si O Si Si O O Si O O O Si Si Si O O Si O O O O O O O O O O Si Si O O Si O O O Hf Hf O O O O Hf Hf O O Hf O O O Hf Hf O Hf O O O O O O Hf Hf Hf O Hf Hf O O O O O O O O O Hf Hf Hf O O O O Hf Hf O O O Hf O O Hf O Hf Hf O Hf O O O O Hf O O O O Li Li Ge O O O O O Ge", "tags": "000111001000100001110011001000101100001100001110000111111100111110111110122111221122221221111121112222111211111111122221222222111121212122122222111111111", "positions_angstrom": [[5.39, 8.342, 6.063], [2.246, 3.444, 6.147], [2.34, 6.485, 8.131], [2.539, 8.682, 11.546], [9.13, 5.249, 10.898], [6.018, 9.637, 12.935], [1.194, 2.421, 5.43], [0.856, 8.887, 6.646], [7.853, 4.437, 10.324], [4.861, 2.137, 6.762], [2.404, 6.354, 6.502], [0.125, 1.775, 7.755], [9.487, 9.419, 10.759], [1.341, 10.381, 6.208], [5.27, 7.155, 8.379], [6.27, 3.005, 6.774], [5.158, 4.375, 8.622], [3.316, 3.704, 10.299], [1.924, 0.976, 11.22], [5.971, 7.016, 12.761], [3.773, 2.955, 5.855], [7.704, 4.504, 8.657], [7.285, 0.379, 14.93], [4.11, 5.676, 11.556], [3.962, 6.274, 6.133], [1.108, 8.76, 8.243], [2.649, 7.632, 10.295], [6.443, 4.4, 7.626], [5.823, 9.786, 6.677], [7.312, 9.922, 6.088], [7.309, 0.332, 10.342], [1.628, 7.661, 5.907], [5.583, 5.464, 12.368], [6.982, 1.753, 11.032], [0.986, 2.712, 8.735], [5.941, 8.342, 9.234], [6.418, 5.698, 6.634], [5.719, 9.681, 8.306], [2.64, 10.086, 10.77], [1.049, 8.528, 12.141], [4.353, 1.982, 8.313], [0.433, 1.247, 6.251], [5.031, 0.62, 6.203], [8.786, 10.09, 6.641], [10.364, 9.648, 12.109], [5.249, 8.429, 10.66], [3.675, 8.418, 12.649], [1.553, 7.498, 9.145], [9.752, 8.802, 6.378], [9.444, 0.815, 5.789], [1.853, 4.984, 5.812], [2.877, 4.582, 11.654], [0.126, 5.242, 10.302], [5.273, 8.384, 12.303], [0.525, 0.614, 11.975], [2.938, 1.696, 12.18], [6.28, 0.558, 13.694], [5.568, 2.362, 10.516], [0.121, 3.906, 9.382], [8.699, 10.322, 8.256], [7.542, 8.296, 9.45], [6.566, 5.042, 11.097], [5.437, 4.521, 13.606], [0.23, 6.684, 9.557], [1.581, 1.765, 9.865], [2.088, 3.343, 7.746], [1.415, 5.184, 11.264], [8.31, 9.734, 9.712], [4.563, 3.074, 9.493], [8.085, 2.866, 10.65], [6.959, 1.549, 12.61], [5.295, 6.881, 6.777], [5.734, 7.747, 18.698], [7.421, 0.655, 22.356], [7.093, 9.405, 20.543], [4.544, 5.999, 18.142], [6.799, 0.715, 16.79], [0.547, 7.642, 18.4], [9.862, 0.66, 22.305], [4.564, 9.412, 20.347], [0.511, 4.146, 18.775], [3.304, 2.298, 14.045], [0.73, 4.155, 20.832], [2.17, 4.154, 22.358], [4.611, 7.66, 22.305], [8.566, 5.905, 21.932], [0.884, 2.555, 16.917], [7.421, 4.155, 22.36], [1.843, 2.405, 20.544], [9.837, 2.531, 18.302], [7.035, 7.852, 17.004], [8.767, 5.17, 16.501], [7.239, 4.102, 17.19], [5.638, 0.697, 18.668], [2.171, 0.654, 22.358], [7.913, 9.838, 17.746], [4.924, 1.202, 14.255], [0.225, 0.607, 18.62], [7.093, 2.406, 20.545], [3.315, 5.904, 21.933], [3.316, 9.404, 21.932], [5.98, 4.157, 20.833], [3.202, 4.166, 18.232], [9.778, 5.75, 18.09], [9.688, 9.236, 18.269], [1.843, 9.405, 20.543], [3.57, 6.239, 16.35], [3.258, 7.593, 18.477], [9.544, 9.488, 13.48], [8.273, 2.143, 17.13], [5.735, 4.191, 18.718], [5.766, 2.543, 16.732], [5.581, 9.375, 16.677], [1.016, 5.499, 16.794], [4.461, 2.471, 18.252], [0.729, 0.655, 20.832], [8.567, 2.406, 21.933], [9.862, 4.16, 22.302], [9.816, 2.412, 20.348], [8.482, 4.162, 18.743], [7.421, 7.655, 22.357], [0.73, 7.655, 20.83], [8.566, 9.405, 21.932], [2.17, 7.654, 22.356], [9.814, 9.414, 20.346], [9.814, 5.914, 20.346], [4.235, 9.421, 18.171], [2.664, 9.323, 16.768], [8.55, 7.442, 18.278], [2.0, 7.375, 16.764], [1.843, 5.904, 20.543], [1.587, 0.544, 16.629], [5.98, 7.655, 20.832], [0.765, 7.725, 15.177], [5.98, 0.655, 20.831], [6.209, 5.958, 16.884], [7.093, 5.904, 20.546], [9.862, 7.66, 22.303], [2.76, 4.068, 13.139], [3.316, 2.404, 21.934], [4.565, 2.411, 20.349], [4.611, 4.159, 22.305], [4.611, 0.657, 22.304], [4.564, 5.914, 20.348], [4.087, 5.06, 14.878], [4.08, 6.038, 9.587], [1.945, 4.015, 16.957], [3.1, 3.504, 15.729], [8.351, 8.069, 15.528], [3.165, 0.961, 17.929], [-0.157, 9.884, 16.356], [2.025, 1.036, 14.848], [9.865, 8.715, 15.016]]}, "run_times": ["melt and quench of 2 cells with the learned potential PET-MAD, 64 runs (153 atoms): 1,897 to 5,195 s each on 4 vCPUs (AMD EPYC, Intel Xeon).", "r²SCAN relaxation, 127 runs (153 atoms): 91 to 842 s each on 16 vCPUs (AMD EPYC, Intel Xeon).", "HSE06 single point, 4 runs (153 atoms): 380 to 517 s each on 16 vCPUs (AMD EPYC)."]}